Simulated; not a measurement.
{"formula": "Zn3Ga2(SeO3)6", "space_group": "P2_1/c", "property": "spin–orbit splittings at the band edges", "method": {"name": "r²SCAN with spin–orbit coupling", "program": "dft", "known_error": "In our tests on 11 semiconductors with no atom heavier than tellurium, r²SCAN's split-off energies were typically 5% under the measured ones (in Carrier and Wei, arXiv:cond-mat/0403409), while its gaps are usually too narrow, and its spin splittings have had only one test against measurement (Sakano et al., arXiv:1205.3005)."}, "notes": ["The bands, and so the gap, were made self-consistent with spin–orbit coupling, with no atom moved.", "The crystal has an inversion, which with time reversal keeps every level twofold, so no band's spins are split.", "Coordinates of k are in the reciprocal axes of the conventional cell.", "The remaining notes are on the crystal's structure and ground state.", "The gap in r²SCAN is typically 20 to 30% too narrow, by our tests."], "values": {"r²SCAN_gap_without_the_coupling_eV": 4.56, "r²SCAN_gap_with_the_coupling_eV": 4.54, "valence_top_at": "Γ", "conduction_bottom_at": "near k = (0.29, 0, 0.29)", "valence_spin_splitting_meV": 0, "valence_spin_splitting_coefficient_α_eV_Å": 0, "conduction_spin_splitting_meV": 0, "conduction_spin_splitting_coefficient_α_eV_Å": 0}, "structure": {"cell": {"a": 12.329, "b": 8.303, "c": 7.668, "beta": 96.14}, "sites": [["Zn", "2a", 0, 0, 0], ["Zn", "4e", 0.1248, 0.1004, 0.3822], ["Ga", "4e", 0.3293, 0.5054, 0.1401], ["Se", "4e", 0.1057, 0.6805, 0.1839], ["Se", "4e", 0.2827, 0.0974, 0.0531], ["Se", "4e", 0.4549, 0.6969, 0.8647], ["O", "4e", 0.0017, 0.7404, 0.5423], ["O", "4e", 0.0242, 0.5262, 0.2392], ["O", "4e", 0.1668, 0.0399, 0.1401], ["O", "4e", 0.1805, 0.5886, 0.034], ["O", "4e", 0.2501, 0.0227, 0.8492], ["O", "4e", 0.2544, 0.1998, 0.517], ["O", "4e", 0.3661, 0.7306, 0.1974], ["O", "4e", 0.3846, 0.5288, 0.9151], ["O", "4e", 0.4517, 0.1079, 0.7563]], "relaxed_in": "r²SCAN", "starting_structure": "a guess, made by putting other elements into another crystal's structure, and relaxing or resizing it with learned potentials"}, "ground_state": {"method": "r²SCAN", "program": "dft", "energy_above_hull_meV_per_atom": 0, "magnetic_order": "none"}, "notes_on_the_results": {"notes": ["Without the coupling, neither edge is a threefold level that lies clear of the other bands, so no split-off energy is given."]}, "run_times": {"this_property": ["r²SCAN+SOC single point with band energies (58 atoms, 12 k-points, with a search for the band edges over many further k-points): 54 s on 16 vCPUs (AMD EPYC)."]}}